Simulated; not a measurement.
{"formula": "SiTe", "space_group": "Cmc2_1", "property": "spontaneous polarisation and its reversal", "method": {"name": "r²SCAN+rVV10, with a search for a non-polar structure from which the Berry phase could be followed, at 0 K", "program": "The DFT code, with our own scripts for that search", "known_error": "In our tests on eight crystals a second program repeated the reference's energy within about 4 meV per atom, but those references all had sound paths to their crystals, and lay less than 200 meV per atom above them."}, "notes": ["The reference was relaxed with its symmetry held, and is given with its own axes, origin and order of sites.", "The values leave out spin–orbit coupling.", "The remaining notes are on the crystal's structure and ground state.", "Without spin–orbit coupling, a narrow gap in r²SCAN+rVV10 of a compound of Sb, Te, Hg or Tl can be too wide as well as too narrow."], "caution": "Some of these results are doubtful; see the notes after them.", "values": {"spontaneous_polarisation_μC_per_cm2": null, "switching_barrier_upper_bound_meV_per_atom": null, "polar_well_depth_upper_bound_meV_per_atom": 10.5, "ideal_switching_field_upper_bound_MV_per_cm": null, "reference_energy_above_the_crystal_meV_per_atom": 10.5, "reference_structure": {"space_group": "Cmcm", "cell": {"a": 3.835, "b": 14.889, "c": 4.076}, "sites": [["Si", "4c", 0, 0.0416, 0.25], ["Te", "4c", 0, 0.6525, 0.25]]}}, "structure": {"cell": {"a": 3.839, "b": 14.69, "c": 4.066}, "sites": [["Si", "4a", 0, 0.0414, 0], ["Te", "4a", 0, 0.3496, 0.3936]], "relaxed_in": "r²SCAN+rVV10", "starting_structure": "a calculated one from the Alexandria database"}, "ground_state": {"method": "r²SCAN+rVV10", "program": "dft", "energy_above_hull_meV_per_atom": 58, "magnetic_order": "none"}, "notes_on_the_results": {"notes": ["No polarisation or barrier is given. The reference is a non-polar structure halfway to the reversed crystal, but it has no gap, or one under 0.15 eV, in r²SCAN+rVV10 (whose gaps are usually too narrow). Each atom is taken straight to a nearby place of its kind in the reversed copy, so routes on which a group turns far, and most on which layers slide, aren't tried.", "The search went on to far references, which take a large shear, or a shift of over 1.2 Å for some atom or 0.56 Å as a root mean square, but any that DFT was given couldn't be relaxed, or changed too far as it relaxed.", "The remaining notes are on the crystal's structure and ground state.", "The crystal's relaxation began in space group P2_1 with 4 atoms in the primitive cell, and ended within 0.03 Å of the higher symmetry of space group Cmc2_1."]}, "run_times": {"this_property": ["r²SCAN+rVV10 relaxation, 3 runs (4 atoms): from 16 s (336 k-points, 7 steps) to 33 s (168 k-points, 20 steps) on 4 vCPUs (AMD EPYC), summing to 67 s.", "r²SCAN+rVV10 relaxation, 3 runs (4 atoms): from 13 s (2,048 k-points, 4 steps) to 15 s (392 k-points, 6 steps) on 16 vCPUs (AMD EPYC), summing to 43 s.", "Together these used 16 vCPU-minutes."]}}